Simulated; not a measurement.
{"formula": "SbF3", "space_group": "C2/m", "property": "effective masses", "method": {"name": "r²SCAN+rVV10 without spin–orbit coupling or phonons, as the bare bands' conductivity masses, averaged over each edge's carriers at 300 K", "program": "The DFT code and BoltzTraP2 26.3.1", "known_error": "We have no test on bands as narrow as its holes', whose masses depend strongly on the functional, and whose real carriers often hop as small polarons, while in our tests the electrons' masses of 12 semiconductors were 8% off HSE06's."}, "notes": ["A carrier's mass is the harmonic mean over directions.", "The distance to the next band is the least at one k-point, among the states within 0.1 eV of the edge.", "Spin–orbit coupling on its heavy atoms can change the masses markedly.", "Coordinates of k are in the reciprocal axes of the conventional cell.", "The remaining notes are on the crystal's structure and ground state.", "The gap of a halide in r²SCAN+rVV10 is typically 25 to 35% too narrow, by our tests."], "values": {"electron_mass_mₑ": 1.2, "electron_masses_by_direction_mₑ": {"at 21° from c": 0.87, "at 6° from [101]": 1.2, "along b": 1.5}, "electron_density_of_states_mass_mₑ": 1.2, "effective_density_of_conduction_states_at_300_K_per_cm3": 3.2e+19, "conduction_bottom_at": "zone-boundary point k = (1, 0, 0)", "distance_to_the_next_conduction_band_eV": 1.22, "hole_mass_mₑ": 3.6, "hole_masses_by_direction_mₑ": {"along c": 1.9, "along b": 3.8, "along a": 28}, "hole_density_of_states_mass_mₑ": 5.4, "effective_density_of_valence_states_at_300_K_per_cm3": 3.1e+20, "valence_top_at": "zone-boundary point k = (1, 0, −0.5)", "distance_to_the_next_valence_band_eV": 0.35}, "structure": {"cell": {"a": 8.146, "b": 7.089, "c": 4.296, "beta": 90.72}, "sites": [["Sb", "4i", 0.2393, 0, 0.4017], ["F", "4i", 0.0859, 0, 0.742], ["F", "8j", 0.137, 0.3162, 0.3221]], "relaxed_in": "r²SCAN+rVV10", "starting_structure": "a calculated one from the Alexandria database"}, "ground_state": {"method": "r²SCAN+rVV10", "program": "dft", "energy_above_hull_meV_per_atom": 38, "magnetic_order": "none"}, "notes_on_the_results": {"notes": ["The remaining notes are on the crystal's structure and ground state.", "The crystal lies 38 meV per atom above another structure of this formula, a measured one (COD 1527327) in space group Ama2."]}, "run_times": {"this_property": ["r²SCAN+rVV10 single point with band energies, 5 runs (8 atoms, 90 k-points): from 5 s (bands at 129 k-points) to 12 s (bands at 320 k-points) on 16 vCPUs (Intel Xeon), summing to 38 s.", "r²SCAN+rVV10 single point with band energies (8 atoms, 90 k-points, bands at 1 k-point): 6 s on 4 vCPUs (Intel Xeon).", "BoltzTraP2, band interpolation and Boltzmann transport (8 atoms, 3 bands, 649 irreducible k-points): 8 s on 4 vCPUs (Intel Xeon).", "Together these used 11 vCPU-minutes."]}}